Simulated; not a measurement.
{"reaction": "WF6(AsH3) → WF6 + AsH3", "what": "Loss of AsH3 from (arsine)hexafluorotungsten as a neutral molecule, in the gas", "ligands": {"AsH3": "arsine"}, "about": "Each species is calculated as one uncharged molecule in vacuum, in its lowest form found, whatever its form in a real solid, liquid or vapour. Molecules are chosen to fill series, and some have never been made.", "series": ["Loss of L from WF6L as a neutral molecule, in the gas"], "method": {"program": "The DFT code, in Gaussian basis sets, with all electrons and scalar relativity (X2C).", "structures": "Shapes, conformers and spins were searched with the learned potential OrbMol-v2. The lowest few of each spin were then relaxed in PBE0-D3(BJ), which also gave the harmonic vibrations. That used x2c-TZVPPall on C and H, and the energies' basis on other atoms.", "energies": "Single points on those structures, each with a search for lower electronic states, in x2c-TZVPPall (quadruple zeta from K on) with added diffuse functions, and with no counterpoise correction. Open shells are unrestricted, and so is a singlet where that lowers it. Each species has the spin that is lowest in ωB97M-V, which is the main method. ωB97M(2) is a double hybrid.", "CCSD(T)": "On restricted Hartree–Fock orbitals, in x2c-TZVPPall, plus MP2's change on going to x2c-QZVPPall with added diffuse functions. Hf to Hg instead have cc-pwCVTZ-PP and cc-pwCVQZ-PP, with core potentials. The valence is correlated, with any shells just under it, and the rest is frozen. It isn't extrapolated to a complete basis.", "thermal_terms": "An ideal gas at 1 bar, of rigid rotors with PBE0-D3(BJ)'s unscaled harmonic vibrations. The entropy of modes under about 100 cm⁻¹ is damped by Grimme's formula. Only one conformer counts, so entropies and free energies of floppy molecules are rough. All the methods share these terms, and the spin–orbit shift.", "charges_and_bond_orders": "Intrinsic charges and spin populations come from the DFT code's own form of intrinsic atomic orbitals, and bond orders are Wiberg–Mayer indices in similar orbitals.", "spin_orbit_coupling": "Its shift is that of self-consistent two-component PBE0, in a triple-zeta basis with spin–orbit core potentials on heavy atoms. A light degenerate radical has its first-order lowering instead, and a free F, Cl or Br atom has its hydride's shift plus that lowering (an atom's from the DFT code's built-in PBE atom)."}, "check_against_measurements": "On 25 measured binding enthalpies of neutral ligands (mostly CO on transition metals, and amines and ethers on group 13), ωB97M-V is off by a mean of 13 kJ/mol (12%), and misses the marks that were set beforehand. Its changes between like molecules are 52% off, and 23 of the 27 clear ones have the right sign. The other methods' mean errors are PBE0-D3(BJ) 14% (a miss), r²SCAN-D4 17% (a miss), ωB97M(2) 27% (a miss), CCSD(T) 9.9% on 18. CCSD(T)'s leaves out 2 cases with a free Cu atom or opposed spins, withheld by a rule made after this check showed that such values can be far off.", "check_of_the_search": "Of 139 random reactions that were searched again, with 2.5 times the effort and other random starts, 0 of 263 species and 2 of 32 saddles came out over 4 kJ/mol lower. The largest fall in a barrier was 41 kJ/mol (13%). The reaction enthalpies moved by a mean of 0.1 kJ/mol (0.04%). That leaves out 1 whose repeat hadn't ended.", "products_less_reactants": {"enthalpy_at_298_K_kJ_per_mol": {"ωB97M-V": 0.0, "PBE0-D3(BJ)": 1.1, "r²SCAN-D4": 0.1, "ωB97M(2)": 0.4, "CCSD(T)": 1.0}, "agreement": "The 5 values leave its sign open, as at least one is within 4 kJ/mol of zero. They span 1 kJ/mol.", "its_parts_kJ_per_mol": {"ωB97M-V electronic energy": 5.0, "spin–orbit shift": 0.0, "PBE0-D3(BJ) zero-point energy": -1.5, "heating to 298 K": -3.5}, "PBE0-D3(BJ)_entropy_at_298_K_J_per_mol_K": 67, "ωB97M-V_Gibbs_energy_at_1_bar_kJ_per_mol": {"298 K": -20, "500 K": -38, "700 K": -56}, "D3(BJ)_dispersion's_part_of_PBE0's_value_kJ_per_mol": 6.1}, "the_broken_bond_in_PBE0-D3(BJ)": {"ligand": "AsH3", "binds": "not bonded to the centre", "distances_Å": {"W–As": 4.603}, "bond_order": 0.0, "ligand's_intrinsic_charge_e": 0.0, "ligand's_Bader_charge_e": 0.01, "electronic_energy_to_part_the_unrelaxed_fragments_kJ_per_mol": 6, "their_relaxation_afterwards_kJ_per_mol": {"the rest": 0, "the ligand": 0}}, "ceilings_on_the_rate": {"method": "A rough ceiling, as no path was searched: the equilibrium constant, times the rate at which the two products would rejoin if every collision of hard spheres 5 Å across did so, and at most kT/h. A barrier to rejoining, a change of spin or the need to line up makes the real rate lower, perhaps by powers of ten. It's the forward rate alone, in the high-pressure limit, so a small molecule at a reactor's pressure can be far slower, and a surface far faster. The rates aren't checked against measurements, and an error of 10 kJ/mol changes one 8-fold at 300 °C. The methods share their entropies, whose error can be tenfold too, and isn't in the spread.", "200 °C": "In every method it's at the cap that kT/h sets, 10^13.0 per s, so the energies don't limit it.", "300 °C": "In every method it's at the cap that kT/h sets, 10^13.1 per s, so the energies don't limit it.", "400 °C": "In every method it's at the cap that kT/h sets, 10^13.1 per s, so the energies don't limit it."}, "species": [{"species": "WF6(AsH3)", "name": "(arsine)hexafluorotungsten", "formula": "H3AsF6W", "spin": "singlet", "starts_relaxed": {"by the learned potential": 32, "by DFT, until clearly higher": 5}, "in_PBE0-D3(BJ)": {"bonds_to_the_centre": [{"ligand": "F", "count": 6, "distances_Å": {"W–F": 1.833}, "bond_order": 0.82, "relaxed_force_constant_N_per_m": 511, "ligand's_intrinsic_charge_e": -0.42}, {"ligand": "AsH3", "count": 1, "binds": "not bonded to the centre", "distances_Å": {"W–As": 4.603}, "bond_order": 0.0, "ligand's_intrinsic_charge_e": 0.0}], "angles_degrees": {"F–W–F": [90, 180]}, "centre's_charge_e": {"intrinsic": 2.48, "Bader": 3.57}, "dipole_moment_D": 0.24, "highest_filled_level_eV": -7.92, "orbital_gap_eV": 3.41, "zero_point_energy_kJ_per_mol": 96.9, "entropy_at_298_K_J_per_mol_K": 509, "strongest_harmonic_infrared_bands_[cm⁻¹,km/mol]": [[246, 106], [715, 823], [923, 24], [2198, 68], [2214, 211]], "atoms_Å": "W 0.000 0.000 0.000; F 1.355 -0.033 -1.234; F 0.542 -1.627 0.640; F -1.352 0.035 1.234; F -0.541 1.628 -0.641; F 1.110 0.839 1.191; F -1.107 -0.838 -1.194; As 4.445 -1.189 -0.152; H 5.316 -2.103 0.690; H 3.464 -2.310 -0.445; H 3.649 -0.749 1.065"}}, {"species": "WF6", "name": "tungsten hexafluoride", "formula": "F6W", "spin": "singlet", "starts_relaxed": {"by the learned potential": 16, "by DFT, until clearly higher": 3}, "in_PBE0-D3(BJ)": {"bonds_to_the_centre": [{"ligand": "F", "count": 6, "distances_Å": {"W–F": 1.831}, "bond_order": 0.82, "relaxed_force_constant_N_per_m": 517, "ligand's_intrinsic_charge_e": -0.41}], "angles_degrees": {"F–W–F": [90, 180]}, "centre's_charge_e": {"intrinsic": 2.49, "Bader": 3.57}, "dipole_moment_D": 0.0, "highest_filled_level_eV": -12.77, "orbital_gap_eV": 8.29, "zero_point_energy_kJ_per_mol": 38.1, "entropy_at_298_K_J_per_mol_K": 353, "strongest_harmonic_infrared_bands_[cm⁻¹,km/mol]": [[246, 103], [716, 837]], "atoms_Å": "W 0.000 0.000 0.000; F -1.248 -1.282 -0.390; F 1.213 -0.853 -1.074; F 1.245 1.285 0.390; F -1.214 0.851 1.075; F 0.573 -0.989 1.431; F -0.570 0.990 -1.431"}}, {"species": "AsH3", "name": "arsine", "formula": "H3As", "smiles": "[AsH3]", "spin": "singlet"}], "notes_on_the_results": {"remarks": ["In the lowest form found, AsH3 is only loosely held, over 1.3 times the sum of the covalent radii from the centre."]}, "run_times": ["search over shapes, conformers and spins, with the learned potential OrbMol-v2, 3 runs (4 to 11 atoms): 18 to 73 s each on 4 vCPUs (AMD EPYC).", "PBE0-D3(BJ) relaxations and vibrations, in the DFT code (11 atoms): 926 s on 8 vCPUs (AMD EPYC).", "single points in four functionals, with PBE0's charges and bond orders, in the DFT code (11 atoms): 116 s on 8 vCPUs (AMD EPYC).", "PBE0-D3(BJ) relaxations and vibrations, in the DFT code, 2 runs (4 to 7 atoms): 25 to 402 s each on 4 vCPUs (AMD EPYC).", "single points in four functionals, with PBE0's charges and bond orders, in the DFT code, 2 runs (4 to 7 atoms): 11 to 54 s each on 4 vCPUs (AMD EPYC).", "PBE0 single points without and with spin–orbit coupling, in the DFT code, 3 runs (4 to 11 atoms): 3 to 19 s each on 4 vCPUs (AMD EPYC).", "CCSD(T) in a triple-zeta basis, and MP2 in a quadruple-zeta one, in the DFT code, 2 runs (7 to 11 atoms): 54 to 532 s each on 16 vCPUs (AMD EPYC).", "CCSD(T) in a triple-zeta basis, and MP2 in a quadruple-zeta one, in the DFT code (4 atoms): 5 s on 4 vCPUs (AMD EPYC).", "PBE0-D3(BJ) single points of the two unrelaxed fragments, in the DFT code (7 atoms): 17 s on 4 vCPUs (AMD EPYC)."]}